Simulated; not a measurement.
{"molecule": "Si(OMe)(OEt)", "what": "The cross section and rate for the ionisation of ethoxo(methoxo)silicon by electrons, with its polarisability, in the gas", "formula": "C3H8O2Si", "ligands": {"OMe": "methoxo", "OEt": "ethoxo"}, "about": "Each species is calculated as one molecule in vacuum, in its lowest form found. Molecules are chosen to fill series, and some have never been made.", "series": ["The ions of Si(OEt)X, in the gas", "The ions of Si(OMe)X, in the gas", "The ions of Si(OMe)ₙ(OEt), in the gas", "The ions of Si(OMe)₂₋ₙ(OEt)ₙ, in the gas"], "method": {"structure": "The lowest form found of the neutral, a singlet, from starts that the learned potential OrbMol-v2 proposed. It was relaxed in ωB97X-D3(BJ), in PySCF.", "cross_section": "The binary-encounter-Bethe (BEB) model of Kim and Rudd (Phys. Rev. A 50, 3954), a formula with no fitted constant, on the binding and kinetic energies of Hartree–Fock orbitals from PySCF 2.15.1. Those are in def2-TZVP. The level with the largest share (94%) of the orbital that ωB97X-D3(BJ)'s ion lacks is moved to ωB97M-V's vertical ionisation energy, as is any that lies above that, and the others keep Hartree–Fock's energies, which are often too deep. The rates depend strongly on those levels, so they're rougher than the peak. It's the total over all the ions that a collision gives, but leaves out excitation followed by autoionisation. Orbitals of like energies are listed together. Atoms beyond Ne have that basis uncontracted, and SBKJC core potentials, after Huo and Kim (Chem. Phys. Lett. 319, 576). Ionisation from those cores is left out.", "on_G₀W₀'s_levels": "The same sum, on ωB97X-D3(BJ)'s orbitals in that basis, with their binding energies from PySCF's G₀W₀ (density-fitted, by analytic continuation), and with no level moved. Each estimates a band of the photoelectron spectrum, without spin–orbit coupling, though beyond about 20 eV a real band often breaks up into satellites. Levels that DFT puts deeper than 40 eV only keep DFT's energies, and are marked so. A level's make-up is Löwdin's, in the free atoms' orbitals.", "dipole_and_polarisability": "ωB97M-V without its VV10 term, in PySCF, with all electrons in x2c-TZVPPall and diffuse functions. The polarisability is the electronic part alone, from the dipole in small static fields."}, "checks_against_measurements": ["On 13 measured peak cross sections of main-group molecules (etchants, CO2 and halides of Si, Ga, Ge and Sn), BEB on Hartree–Fock's levels is off by a mean of 1.54 Å² (20.6%), and it misses the limits that were set beforehand (20% in values, 50% in their differences, and 85% of those with the right sign). Its mean signed error is -9.8%, and its largest is 3.71 Å². Its differences between related molecules are 38% off, and 10 of the 11 that are clearly not zero have the right sign. On those 13, BEB on G₀W₀'s levels is off by 22.7%, and misses the limits too. On 7 more (alcohols, oxides of nitrogen and C2H2), which are too few to judge, the two are off by 12.5% and 20.6%, or 16.1% and 19.5% with a rough value for SiMe4.", "The rates, and the cross sections away from the peak, aren't checked.", "On 240 measured photoelectron bands up to 20 eV, of 50 small closed-shell molecules with no metal (matched in order), G₀W₀ is off by a mean of 0.24 eV (1.6%) and at most 1.0 eV, which passes the limit of 3% that was set beforehand. On 58 measured first bands of closed shells, many with heavy atoms, G₀W₀ is off by a mean of 0.15 eV (1.3%) and at most 0.5 eV, which passes the limit of 3% that was set beforehand. Radicals' aren't checked.", "On 16 measured polarisabilities (of hydrides, halides, three metallocenes and OsO4), ωB97M-V is off by a mean of 0.31 Å³ (3.6%), which passes the limit of 6% that was set beforehand, as do its trends. It had no case like this one, so this counts as unchecked."], "vertical_ionisation_energy_eV": {"ωB97M-V": 9.16, "PBE0-D3(BJ)": 8.95, "r²SCAN-D4": 8.8, "B2GP-PLYP-D3(BJ)": 9.02, "CCSD(T)": 9.17}, "Hartree–Fock_orbitals_[binding_eV,kinetic_eV,electrons]": [[9.4, 22.1, 2, "moved to the ionisation energy"], [12.2, 52.7, 2], [12.6, 43.3, 2], [12.9, 45.3, 2], [13.6, 43.6, 2], [14.4, 32.8, 2], [14.7, 37.9, 2], [16.1, 40.9, 2], [16.5, 39.6, 2], [17.1, 35.3, 2], [17.6, 37.4, 2], [18.1, 38.9, 2], [19.4, 40.1, 2], [23.0, 38.7, 2], [25.3, 41.3, 2], [27.5, 39.0, 2], [36.4, 71.0, 2], [37.1, 67.1, 2], [306.4, 436.0, 6], [559.3, 794.4, 4]], "BEB_cross_section_Å²": {"10 eV": 0.169, "12 eV": 0.578, "15 eV": 1.68, "20 eV": 4.38, "30 eV": 8.81, "50 eV": 12.7, "70 eV": 13.7, "100 eV": 13.5, "200 eV": 11.0, "500 eV": 6.54, "1000 eV": 3.99}, "its_peak": {"eV": 79, "Å²": 13.8}, "BEB_rate_coefficient_for_Maxwellian_electrons_m³_per_s": {"kT = 2 eV": {"value": 3.3e-16, "with_the_methods'_highest_and_lowest_ionisation_energies": [3.3e-16, 4e-16]}, "kT = 3 eV": {"value": 2.5e-15, "with_the_methods'_highest_and_lowest_ionisation_energies": [2.5e-15, 2.8e-15]}, "kT = 5 eV": {"value": 1.6e-14, "with_the_methods'_highest_and_lowest_ionisation_energies": [1.6e-14, 1.7e-14]}, "kT = 10 eV": {"value": 8.8e-14, "with_the_methods'_highest_and_lowest_ionisation_energies": [8.8e-14, 9.1e-14]}}, "on_G₀W₀'s_levels": {"G₀W₀_levels_[binding_eV,kinetic_eV,electrons,make-up]": [[9.3, 27.4, 2, "43% Si 3s, 29% Si 3p"], [10.9, 56.5, 2, "71% O 2p"], [11.5, 48.8, 2, "50% O 2p, 26% H 1s"], [11.8, 46.5, 2, "51% O 2p, 22% C 2p"], [12.5, 46.0, 2, "45% O 2p, 20% H 1s"], [13.5, 35.7, 2, "43% C 2p, 32% H 1s"], [13.8, 33.1, 2, "50% C 2p, 33% H 1s"], [14.8, 39.6, 2, "52% C 2p, 30% O 2p"], [15.4, 38.3, 2, "45% C 2p, 27% O 2p"], [15.8, 33.7, 2, "46% C 2p, 27% O 2p"], [16.3, 34.5, 2, "45% C 2p, 28% O 2p"], [16.6, 39.7, 2, "40% O 2p, 37% C 2p"], [17.7, 39.5, 2, "39% O 2p, 27% C 2p"], [20.7, 40.1, 2, "31% C 2s, 28% H 1s"], [22.7, 43.0, 2, "38% C 2s, 29% H 1s"], [24.2, 40.4, 2, "51% C 2s, 25% H 1s"], [30.8, 71.2, 2, "67% O 2s"], [31.4, 66.9, 2, "64% O 2s"], [280.4, 435.6, 6, "99% C 1s", "DFT's"], [522.9, 793.8, 4, "100% O 1s", "DFT's"]], "BEB_cross_section_Å²": {"10 eV": 0.123, "12 eV": 0.606, "15 eV": 2.07, "20 eV": 5.34, "30 eV": 10.3, "50 eV": 14.5, "70 eV": 15.4, "100 eV": 15.1, "200 eV": 12.2, "500 eV": 7.21, "1000 eV": 4.38}, "its_peak": {"eV": 76, "Å²": 15.5}, "BEB_rate_coefficient_for_Maxwellian_electrons_m³_per_s": {"kT = 2 eV": 3.6e-16, "kT = 3 eV": 2.9e-15, "kT = 5 eV": 1.9e-14, "kT = 10 eV": 1e-13}, "agreement": "Its first level, at 9.28 eV, is 1% above ωB97M-V's vertical ionisation energy. Its peak is 12% above that on Hartree–Fock's levels, and its rate at kT = 3 eV is 17% above theirs."}, "in_ωB97M-V": {"dipole_moment_D": 1.75, "mean_polarisability_Å³": 11.4}, "atoms_in_ωB97X-D3(BJ)_Å": "Si 0.000 0.000 0.000; C -0.325 -2.683 0.043; O -0.529 -1.446 -0.621; H -1.298 -3.158 0.246; H 0.210 -2.553 1.002; H 0.266 -3.353 -0.600; C -2.643 0.758 -2.223; C -1.136 0.775 -2.412; O -0.466 1.036 -1.177; H -2.938 -0.065 -1.554; H -2.990 1.708 -1.788; H -3.149 0.614 -3.191; H -0.789 -0.186 -2.826; H -0.840 1.576 -3.109", "run_times": ["ωB97X-D3(BJ) relaxations of a neutral species, with its vibrations, and its single points in four functionals and with spin–orbit coupling, and its ions at that structure, its Hartree–Fock orbitals and its dipole in small fields, in PySCF (14 atoms): 512 s on 8 vCPUs (AMD EPYC).", "ωB97X-D3(BJ) single points of a neutral and its cation, with the neutral's Hartree–Fock orbitals and G0W0 levels, in PySCF (14 atoms): 85 s on 4 vCPUs (AMD EPYC)."]}